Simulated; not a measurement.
{"formula": "Zn2Ti3O8", "space_group": "C2/m", "property": "elastic stiffness", "method": {"name": "r²SCAN, from the stresses under strains of about 1% with the atoms relaxed, at 0 K", "program": "dft", "known_error": "In our tests of r²SCAN on semiconductors and insulators without moments, the bulk modulus was typically 6% from the measured one (167 crystals), and the shear modulus 4%, mostly too high (57)."}, "notes": ["The constants are the independent ones, in Voigt's notation, with x along a and y in the plane of a and b.", "The first three moduli are a polycrystal's, as Hill's means of Reuss's and Voigt's bounds, and they give the sound speeds and the Debye temperature. The hydrostatic bulk modulus is a single crystal's, in the limit of zero pressure. The minimum conductivity is Cahill's estimate of what vibrations alone would carry in the same solid fully disordered, at high temperature, and isn't the crystal's.", "An elastically stable crystal can still have unstable vibrations.", "The remaining notes are on the crystal's structure and ground state.", "The gap in r²SCAN is typically 20 to 30% too narrow, by our tests."], "caution": "Some of these results are doubtful; see the notes after them.", "values": {"bulk_modulus_GPa": 157, "shear_modulus_GPa": 52.3, "young_modulus_GPa": 141, "poisson_ratio": 0.35, "elastically_stable": true, "elastic_constants_GPa": {"C11": 177, "C12": 85.1, "C13": 139, "C22": 340, "C23": 138, "C33": 243, "C44": 85.5, "C55": 75.4, "C66": 33.6, "C15": -2.5, "C25": -9.0, "C35": -37.3, "C46": -33.5}, "density_g_per_cm3": 4.63, "hydrostatic_bulk_modulus_GPa": 150, "bulk_modulus_bounds_GPa": [150, 165], "shear_modulus_bounds_GPa": [39.2, 65.4], "universal_anisotropy_index": 3.4, "bulk_over_shear_modulus": 3.01, "young_moduli_along_x_y_z_GPa": [92.8, 259, 103], "linear_compressibilities_along_x_y_z_per_TPa": [4.14, 1.51, 1.01], "longitudinal_sound_speed_km_per_s": 7.0, "transverse_sound_speed_km_per_s": 3.36, "mean_sound_speed_km_per_s": 3.78, "debye_temperature_K": 504, "minimum_lattice_thermal_conductivity_W_per_m_K": 1.5}, "measured": ["Measured on ZnTi1.5O4 (alloy, spinel, Fd-3m): density 4.52 g/cm³ (X-ray density)."], "structure": {"cell": {"a": 11.448, "b": 5.997, "c": 5.074, "beta": 124.07}, "sites": [["Zn", "4i", 0.3157, 0, 0.7854], ["Ti", "2a", 0, 0, 0], ["Ti", "4h", 0, 0.2661, 0.5], ["O", "4i", 0.1112, 0, 0.4728], ["O", "4i", 0.3898, 0, 0.5052], ["O", "8j", 0.1062, 0.2319, 0.9551]], "relaxed_in": "r²SCAN", "starting_structure": "a calculated one from the Materials Project"}, "ground_state": {"method": "r²SCAN", "program": "dft", "energy_above_hull_meV_per_atom": 47, "magnetic_order": "none"}, "notes_on_the_results": {"notes": ["The crystal is so anisotropic that its polycrystal's shear modulus, and what follows from that, is only a rough guide.", "The remaining notes are on the crystal's structure and ground state.", "The crystal's relaxation moved far from the starting structure.", "The crystal lies 47 meV per atom above another structure of this formula, one from the Materials Project in space group P4_332."]}, "run_times": {"this_property": ["r²SCAN relaxation in a fixed cell for the elastic constants, 9 runs (13 atoms, 135 k-points): from 6 s (1 step) to 21 s (7 steps) on 16 vCPUs (AMD EPYC), summing to 2.0 min."]}}